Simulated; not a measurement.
{"formula": "Ge5Te4S", "space_group": "Imm2", "property": "surface energy and band edges", "of": {"face": "(1 2 1)", "terminations": ["Ge, with Te at 0.18 Å, Ge at 0.58 Å, Te at 0.79 Å, Ge at 1.21 Å, Te at 1.37 Å and Ge at 1.56 Å beneath it as cut", "Te, with Ge at 0.22 Å and S at 0.53 Å beneath it as cut"]}, "method": {"name": "r²SCAN+rVV10 on a slab", "program": "dft"}, "notes": ["The cut breaks 11.3 Ge–Te (2.77 to 3.20 Å) and 1.1 Ge–S (2.54 Å) bonds per nm², for the two new faces together.", "The slab's two sides differ, so its energy and stress are their means, and any pair of numbers is in the order of the terminations.", "The slab is bare and stoichiometric. A learned potential (PET-OMat) chose its cut.", "The values leave out spin–orbit coupling."], "caution": "Some of these results are doubtful; see the notes after them.", "structure": {"cell": {"a": 4.07, "b": 29.217, "c": 4.345}, "sites": [["Ge", "2a", 0, 0, 0], ["Ge", "4d", 0, 0.2, 0.0633], ["Ge", "4d", 0, 0.4055, 0.0676], ["Te", "4d", 0, 0.099, 0.1328], ["Te", "4d", 0, 0.3021, 0.1307], ["S", "2b", 0, 0.5, 0.1501]], "relaxed_in": "r²SCAN+rVV10", "starting_structure": "a calculated one from the Alexandria database", "slab": {"atoms": 60, "thickness_A": 17.5, "surface_cell": {"a": 5.95, "b": 14.91, "gamma": 90.7}}}, "values": {"mean_surface_energy_J_per_m2": null, "ionisation_energy_eV": null, "electron_affinity_eV": null}, "ground_state": {"method": "r²SCAN+rVV10", "program": "dft", "energy_above_hull_meV_per_atom": 73, "magnetic_order": "none"}, "notes_on_the_results": {"notes": ["As cut, the slab seems to have an electric field inside, from a polar cut or from charge that passes between its sides, and it wasn't relaxed. Another termination of this face needn't have one. Such a field tilts a slab's levels, and makes its energy depend on its thickness. So its figures are unreliable, and none is given as a value.", "The remaining notes are on the crystal's structure and ground state.", "In r²SCAN+rVV10, a gap as narrow as this crystal's is often half the real one, or less."], "on_the_method": {"known_error": "None applies, since it gives no value."}}, "run_times": {"this_property": ["The learned potential PET-OMat, first guess at the structure, which DFT may not use (10 atoms): 8 s on 4 vCPUs (Intel Xeon).", "The learned potential PET-OMat, screening and relaxations of candidate slabs, 5 runs (at most 128 atoms): from 59 s (1 face) to 4.4 min (14 faces) on 16 vCPUs (AMD EPYC), summing to 11 min.", "r²SCAN+rVV10 single point, 25 runs: from 11 s (10 atoms, 119 k-points) to 8.2 min (120 atoms, 20 k-points, cell with vacuum) on 16 vCPUs (AMD EPYC), summing to 42 min.", "r²SCAN+rVV10 single point, 5 runs (10 atoms): from 10 s (16 k-points, cell with vacuum) to 33 s (120 k-points) on 4 vCPUs (AMD EPYC), summing to 86 s.", "r²SCAN+rVV10 single point, 6 runs: from 12 s (10 atoms, 49 k-points, cell with vacuum) to 1.9 min (10 atoms, 120 k-points) on 4 vCPUs, summing to 5.7 min.", "r²SCAN+rVV10 relaxation in a fixed cell, 2 runs (10 atoms, 36 k-points, cell with vacuum): 27 s (8 steps) and 44 s (6 steps) on 4 vCPUs.", "r²SCAN+rVV10 relaxation in a fixed cell, 6 runs (cell with vacuum): from 12 s (10 atoms, 36 k-points, 6 steps) to 2.1 min (90 atoms, 6 k-points, 8 steps) on 16 vCPUs (AMD EPYC), summing to 4.8 min.", "r²SCAN+rVV10 single point with band energies, 4 runs (cell with vacuum): from 29 s (20 atoms, 49 k-points, bands at 39 k-points) to 3.4 min (90 atoms, 7 k-points, bands at 15 k-points) on 16 vCPUs (AMD EPYC), summing to 4.9 min.", "r²SCAN+rVV10 single point with band energies (10 atoms, 81 k-points, bands at 1 k-point): 13 s on 4 vCPUs (AMD EPYC).", "HSE06 single point with band energies (10 atoms, 81 k-points, bands at 6 k-points): 3.6 min on 16 vCPUs (Intel Xeon).", "HSE06 single point, 4 runs (cell with vacuum): from 18 s (10 atoms, 16 k-points) to 4.4 min (60 atoms, 4 k-points) on 16 vCPUs (AMD EPYC), summing to 5.5 min.", "Together these used 20 vCPU-hours.", "These runs were for 10 cuts of its faces together."]}}